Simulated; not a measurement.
{"formula": "Bi2HgNpO8", "space_group": "Cmmm", "property": "electric field gradients and quadrupole couplings", "method": {"name": "r²SCAN", "program": "dft", "known_error": "These runs use's own PAW data, which differ from the ground state's."}, "notes": ["Spin–orbit coupling is left out, which can move the gradients at and beside Bi, Hg and Np. In our tests it moved some heavy elements' by next to nothing, and Bi's in Bi₂Se₃ by over half.", "We haven't compared a gradient at Hg with measurement, so the known error doesn't cover it."], "caution": "Some of these results are doubtful; see the notes after them.", "structure": {"cell": {"a": 6.906, "b": 7.209, "c": 7.365}, "sites": [["Bi", "4k", 0, 0, 0.2483], ["Hg", "2b", 0.5, 0, 0], ["Np", "2c", 0.5, 0, 0.5], ["O", "4g", 0.1993, 0, 0], ["O", "4h", 0.1979, 0, 0.5], ["O", "8n", 0, 0.3132, 0.3027]], "relaxed_in": "r²SCAN", "starting_structure": "a calculated one from the Alexandria database"}, "values": {"sites": {"Bi": {"Vzz_1e21_V_per_m2": -20.1, "asymmetry": 0.42, "Vzz_axis": "along c", "isotope": "209Bi", "quadrupole_coupling_size_MHz": 205, "highest_NQR_line_MHz": 33.7}, "Hg": {"Vzz_1e21_V_per_m2": -46.3, "asymmetry": 0.37, "isotope": "201Hg", "quadrupole_coupling_size_MHz": 433, "highest_NQR_line_MHz": 222}, "Np": {"Vzz_1e21_V_per_m2": null}, "O1": {"Vzz_1e21_V_per_m2": -11.5, "asymmetry": 0.09, "isotope": "17O", "quadrupole_coupling_size_MHz": 7.09, "highest_NQR_line_MHz": 2.12}, "O2": {"Vzz_1e21_V_per_m2": -7.19, "asymmetry": 0.83, "isotope": "17O", "quadrupole_coupling_size_MHz": 4.45, "highest_NQR_line_MHz": 1.21}, "O3": {"Vzz_1e21_V_per_m2": 6.37, "asymmetry": 0.22, "isotope": "17O", "quadrupole_coupling_size_MHz": 3.95, "highest_NQR_line_MHz": 1.17}}}, "ground_state": {"method": "r²SCAN", "program": "dft", "energy_above_hull_meV_per_atom": 114, "magnetic_order": "none"}, "notes_on_the_results": {"notes": ["The gradients are for atoms at rest. Vzz is the tensor's principal value of largest size. A coupling is the size of eQVzz/h, for the isotope's tabulated quadrupole moment Q (Stone, IAEA, INDC(NDS)-0833, 2021, and for Bi arXiv:2503.19488). A site's number counts its element's sites in the structure's order.", "In 10²¹ V/m², Vzz comes out as −39.3 (asymmetry 0.82) at Np. That isn't given as a value, since the f shell may be partly filled, and this calculation can't be relied on for which of its orbitals are filled.", "By Löwdin's projections in the DFT code, Bi's p orbital along the axis of Vzz holds 0.53 electrons, and the two across it 0.49 each on average. These counts move charge from anions to cations, so they compare only between sites with like neighbours, and to about 0.03 electron. In our tests an imbalance of under 0.2 electron followed the gradient poorly.", "At Hg, O1, O2 and O3, a coarser mesh of k-points may change the gradient by up to a quarter, or by 0.04 × 10²¹ V/m² where it is small.", "Where the asymmetry is near 1, Vzz's sign and axis say little."]}, "run_times": {"this_property": ["r²SCAN single point with electric field gradients (12 atoms, 972 k-points): 2.1 min on 4 vCPUs (Intel Xeon).", "r²SCAN single point with electric field gradients on a coarser k-mesh as a check (12 atoms, 500 k-points): 21 s on 4 vCPUs (Intel Xeon).", "r²SCAN single point (12 atoms, 500 k-points): 29 s on 16 vCPUs (Intel Xeon).", "Together these used 17 vCPU-minutes."]}}